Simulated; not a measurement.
{"material": "amorphous SiO₂/largely crystalline HfO₂ with an oxide layer of Sc", "family": "dipole layers between amorphous silica and largely crystalline hafnia", "design": {"dopant": "Sc", "codopant": null, "share": 50}, "added_cations_1e14_per_cm2": {"Sc": 7.26}, "method": "Learned potentials made this structure. NEP89 quenched the two films, and PET-MAD relaxed them, and then, with every mass set to 25 u, melted the middle of the stack at 5000 K, held it at 3200 K for 4.5 ps, cooled it to 1400 K in 9 ps and then to 100 K, and relaxed it. r²SCAN at 500 eV (PAW, Γ point, dipole correction) then relaxed it for up to 12 steps, towards 0.12 eV/Å. Atoms tagged 0 stayed where the potentials put them, and those tagged 2 moved as one body. The undoped stacks' and crystalline oxides' values were calculated beforehand in the DFT code, with the same PAW files. A threshold shift is the vacuum step of a blank, which is the same stack with a layer of HfO₂, less this stack's.", "check_against_measurements": "This method missed its check: for six elements, differences between mean shifts were 0.32 V off, where 0.25 was allowed and predicting no change gives 0.44. That supports a large change's direction, and not its size. The other quantities are unchecked. Measured with Sc alone, in other stacks: −0.05 V for a whole film of its oxide, with fixed charge taken out (Adachi et al., ECS Transactions 11(4), 157, 2007).", "limits": "There is no silicon channel, gate metal or fixed charge, and the layer was put at the interface by hand. The potentials have no explicit long-range electrostatics. PET-MAD's energies favour large dipoles more than r²SCAN's do, so it probably exaggerates differences between layers. The slab's free faces can set its gap. The melt's height is fixed by an assumed volume for each oxide, which the added thickness mostly repeats.", "note": "This is one small glass. Its step scatters from glass to glass by 0.6 to 1.2 V, depending on the layer, so only the mean of many is a prediction. A state's shares are as the DFT code divides it among the atoms, and another division would give other shares.", "zero_of_the_shifts": "The blank only adds HfO₂ to HfO₂, which should shift nothing, yet its vacuum step lies 0.26 ± 0.05 V from that of the stack with no layer, for an unknown cause. So the zero of these shifts is unsure by about that much, and those from the blank were mostly more negative than the measured ones. This layer's mean shift is negative from the blank and positive from the stack with no layer, so the calculation doesn't show which way it moves a threshold.", "threshold_shift_of_all_cells_V": {"mean": -0.062, "standard_error": 0.065, "cells": 127, "mean_from_the_stack_with_no_layer": 0.209}, "r2SCAN": {"vacuum_step_hafnia_less_silica_eV": -0.609, "slab_gap_eV": 4.124, "highest_filled_state_shares": {"Si": 0.0, "O": 0.94, "Hf": 0.06, "Sc": 0.0}, "lowest_empty_state_shares": {"Si": 0.01, "O": 0.44, "Hf": 0.41, "Sc": 0.14}, "threshold_shift_V": -0.992, "largest_force_left_eV_per_angstrom": 0.064, "dopants": {"Sc": {"effective_coordination_number": 4.64, "oxygen_bond_angstrom": 2.061, "share_of_its_oxygens_on_Si": 0.12, "share_of_its_oxygens_on_Hf": 0.71}}, "Si_O_Si_bridges": 46, "oxygens_on_one_Si": 4, "O_O_bonds": 0}, "structure_from_the_learned_potentials": {"cell_angstrom": [10.5, 10.5, 29.0], "elements": "Si Si Si Si O Si O O O O O O O O Si O Si O O O O Si Si O Si O Si Si O Si O Si O O Si O O Si Si O Si O O O Si O Si O O O O O O O O Si O O O Si O O O O O O Si O O O Si O O O O Hf Hf Hf O O Hf O Hf O Hf O O Hf O O Hf Hf O O Hf Hf O O Hf Hf O O O O Hf O O Hf O Hf O O Hf O O O O O O O Hf O O O O Hf Hf O O O O O Hf Hf O O O O O O O O Hf Hf Sc O Sc O O Sc O O Sc O Sc O O Sc O O Sc O O Sc", "tags": "10110101010010101001100110010000001010010001110011011111001011010101111012222222211112211112212111111122111221212121221211121121221112221212222211111111111111111111", "positions_angstrom": [[5.502, 1.109, 11.186], [0.029, 0.477, 6.442], [2.864, 0.512, 12.824], [1.31, 1.085, 10.076], [0.359, 4.674, 5.803], [9.626, 2.752, 11.191], [9.82, 3.483, 7.825], [9.244, 1.375, 11.972], [0.684, 6.24, 8.013], [6.874, 0.562, 11.86], [0.181, 1.954, 5.791], [3.672, 9.9, 8.095], [9.876, 7.653, 10.209], [10.15, 7.222, 5.814], [4.716, 3.844, 9.77], [7.643, 7.976, 5.892], [10.251, 6.289, 9.344], [6.54, 6.491, 7.69], [8.519, 3.264, 5.522], [5.354, 0.191, 9.852], [3.366, 6.905, 11.753], [5.299, 6.483, 8.702], [2.772, 0.63, 7.493], [6.659, 0.358, 14.956], [8.376, 0.054, 11.537], [7.267, 3.893, 7.745], [9.726, 9.904, 8.963], [3.39, 5.303, 12.065], [4.418, 3.445, 8.194], [9.18, 8.419, 6.319], [9.658, 9.838, 5.643], [4.358, 3.107, 6.623], [4.987, 6.878, 5.611], [2.139, 1.494, 8.721], [0.455, 5.286, 12.028], [1.559, 10.446, 6.651], [2.764, 9.321, 13.1], [0.732, 6.16, 6.383], [6.57, 6.749, 6.102], [5.241, 8.004, 9.283], [3.713, 6.039, 6.274], [9.44, 8.628, 7.938], [3.912, 6.239, 7.878], [5.475, 2.647, 10.591], [4.459, 9.417, 9.429], [5.206, 8.56, 12.9], [8.556, 4.02, 8.699], [9.779, 0.637, 7.887], [8.32, 3.296, 16.427], [10.252, 6.67, 12.566], [2.232, 6.563, 5.881], [0.359, 2.368, 10.237], [5.564, 5.266, 9.754], [7.768, 6.854, 11.748], [8.466, 3.269, 10.153], [9.16, 7.605, 11.709], [7.074, 5.351, 5.452], [8.817, 5.601, 9.022], [2.799, 6.804, 15.024], [9.993, 3.36, 6.214], [0.6, 5.403, 10.42], [1.992, 0.942, 11.536], [3.708, 4.437, 5.926], [0.606, 10.126, 9.805], [3.584, 1.677, 6.534], [1.906, 5.018, 12.717], [7.146, 3.866, 6.12], [3.48, 4.32, 10.75], [3.513, 9.19, 10.72], [8.483, 10.214, 9.95], [3.817, 8.416, 12.121], [5.812, 2.971, 5.89], [7.609, 0.211, 19.905], [0.633, 6.603, 23.496], [7.636, 6.602, 23.489], [4.136, 10.484, 22.018], [5.885, 2.648, 23.119], [7.636, 10.486, 22.02], [5.885, 4.119, 21.726], [9.388, 6.647, 21.533], [9.385, 2.648, 23.125], [5.873, 2.93, 17.679], [4.23, 9.646, 17.906], [2.353, 5.371, 17.829], [7.54, 9.409, 18.196], [5.887, 6.646, 21.533], [9.386, 4.119, 21.734], [1.734, 1.7, 16.148], [2.794, 8.307, 18.428], [4.139, 5.718, 19.8], [5.89, 1.719, 19.392], [7.636, 5.234, 22.015], [7.632, 3.796, 23.546], [5.847, 5.489, 17.811], [0.636, 5.236, 22.021], [6.191, 8.95, 14.769], [0.499, 2.765, 19.505], [5.921, 0.368, 17.782], [0.935, 9.395, 18.053], [2.194, 1.846, 19.477], [5.648, 8.332, 18.367], [7.86, 4.399, 13.797], [2.382, 1.399, 21.536], [2.384, 9.372, 21.735], [9.423, 1.512, 19.264], [2.839, 2.476, 17.578], [0.533, 5.523, 19.947], [0.634, 10.486, 22.021], [5.887, 1.396, 21.535], [6.048, 6.684, 19.448], [2.382, 6.65, 21.537], [2.366, 0.993, 14.277], [4.136, 5.234, 22.017], [3.822, 4.427, 15.961], [4.137, 6.601, 23.491], [0.767, 0.179, 19.832], [9.384, 9.37, 21.729], [4.136, 3.794, 23.544], [4.131, 2.896, 19.657], [5.886, 9.368, 21.729], [4.177, 4.201, 17.985], [10.326, 5.828, 15.398], [7.686, 7.968, 19.686], [0.635, 1.353, 23.496], [8.471, 0.678, 17.574], [9.423, 6.899, 19.453], [2.385, 2.648, 23.121], [6.353, 6.788, 14.588], [7.634, 9.044, 23.546], [0.632, 9.046, 23.547], [0.68, 7.962, 19.544], [4.543, 8.864, 15.845], [2.184, 6.576, 19.437], [2.384, 7.898, 23.123], [4.136, 9.043, 23.545], [0.636, 3.796, 23.549], [9.474, 8.65, 18.031], [7.636, 1.353, 23.495], [8.94, 6.03, 17.695], [4.135, 1.352, 23.49], [2.386, 4.12, 21.732], [9.385, 1.399, 21.539], [5.886, 7.896, 23.119], [9.384, 7.897, 23.119], [9.395, 7.432, 16.28], [0.861, 3.353, 15.48], [4.585, 5.954, 15.035], [0.746, 8.482, 16.18], [4.642, 5.116, 13.09], [2.518, 8.763, 15.239], [0.484, 0.949, 17.493], [8.932, 9.17, 12.255], [7.603, 4.335, 18.022], [7.631, 8.549, 16.208], [9.385, 4.113, 14.964], [10.077, 3.905, 12.286], [4.375, 0.937, 12.36], [6.769, 5.68, 12.977], [7.806, 2.744, 19.356], [4.057, 0.26, 19.663], [1.741, 5.209, 15.895], [7.633, 5.431, 19.885], [2.599, 10.272, 16.809], [7.117, 1.595, 16.416]]}, "structure_after_r2SCAN": {"cell_angstrom": [10.5, 10.5, 29.0], "elements": "Si Si Si Si O Si O O O O O O O O Si O Si O O O O Si Si O Si O Si Si O Si O Si O O Si O O Si Si O Si O O O Si O Si O O O O O O O O Si O O O Si O O O O O O Si O O O Si O O O O Hf Hf Hf O O Hf O Hf O Hf O O Hf O O Hf Hf O O Hf Hf O O Hf Hf O O O O Hf O O Hf O Hf O O Hf O O O O O O O Hf O O O O Hf Hf O O O O O Hf Hf O O O O O O O O Hf Hf Sc O Sc O O Sc O O Sc O Sc O O Sc O O Sc O O Sc", "tags": "10110101010010101001100110010000001010010001110011011111001011010101111012222222211112211112212111111122111221212121221211121121221112221212222211111111111111111111", "positions_angstrom": [[5.479, 1.075, 11.167], [0.029, 0.477, 6.442], [2.851, 0.347, 12.689], [1.285, 1.083, 10.04], [0.359, 4.674, 5.803], [9.568, 2.719, 11.163], [9.82, 3.483, 7.825], [9.243, 1.35, 11.981], [0.684, 6.24, 8.013], [6.88, 0.601, 11.803], [0.181, 1.954, 5.791], [3.672, 9.9, 8.095], [9.878, 7.664, 10.178], [10.15, 7.222, 5.814], [4.643, 3.818, 9.768], [7.643, 7.976, 5.892], [10.25, 6.288, 9.343], [6.54, 6.491, 7.69], [8.519, 3.264, 5.522], [5.329, 0.134, 9.859], [3.069, 6.741, 11.568], [5.299, 6.483, 8.702], [2.772, 0.63, 7.493], [6.402, 0.023, 14.513], [8.359, 0.046, 11.521], [7.267, 3.893, 7.745], [9.726, 9.904, 8.963], [3.207, 5.164, 11.979], [4.418, 3.445, 8.194], [9.18, 8.419, 6.319], [9.658, 9.838, 5.643], [4.358, 3.107, 6.623], [4.987, 6.878, 5.611], [2.139, 1.494, 8.721], [0.331, 5.265, 12.036], [1.559, 10.446, 6.651], [2.668, 9.152, 12.9], [0.732, 6.16, 6.383], [6.57, 6.749, 6.102], [5.278, 7.998, 9.272], [3.713, 6.039, 6.274], [9.44, 8.628, 7.938], [3.912, 6.239, 7.878], [5.39, 2.618, 10.595], [4.445, 9.379, 9.398], [5.093, 8.258, 12.498], [8.556, 4.02, 8.699], [9.779, 0.637, 7.887], [7.914, 2.91, 15.935], [10.207, 6.695, 12.522], [2.232, 6.563, 5.881], [0.322, 2.354, 10.233], [5.491, 5.263, 9.794], [7.725, 6.864, 11.67], [8.42, 3.228, 10.118], [9.112, 7.607, 11.654], [7.074, 5.351, 5.452], [8.817, 5.601, 9.022], [2.666, 6.45, 14.817], [9.993, 3.36, 6.214], [0.536, 5.366, 10.431], [2.035, 0.918, 11.436], [3.708, 4.437, 5.926], [0.6, 10.115, 9.79], [3.584, 1.677, 6.534], [1.759, 4.868, 12.719], [7.146, 3.866, 6.12], [3.319, 4.219, 10.638], [3.353, 9.064, 10.531], [8.478, 10.224, 9.932], [3.63, 8.216, 11.883], [5.812, 2.971, 5.89], [7.188, -0.222, 19.428], [0.192, 6.123, 22.995], [7.195, 6.123, 22.988], [3.695, 10.004, 21.518], [5.444, 2.169, 22.618], [7.194, 10.006, 21.519], [5.444, 3.639, 21.226], [8.947, 6.168, 21.033], [8.944, 2.168, 22.625], [5.464, 2.581, 17.244], [3.832, 9.251, 17.478], [1.936, 4.935, 17.322], [7.152, 8.984, 17.76], [5.446, 6.167, 21.032], [8.945, 3.64, 21.234], [1.309, 1.341, 15.767], [2.405, 7.838, 17.904], [3.731, 5.241, 19.288], [5.489, 1.321, 18.937], [7.195, 4.754, 21.515], [7.19, 3.316, 23.046], [5.353, 5.182, 17.163], [0.195, 4.756, 21.521], [5.908, 8.634, 14.402], [0.087, 2.32, 19.111], [5.515, -0.005, 17.332], [0.528, 8.953, 17.622], [1.755, 1.378, 19.018], [5.248, 7.941, 17.934], [7.54, 4.151, 13.309], [1.941, 0.92, 21.036], [1.943, 8.892, 21.234], [9.02, 1.079, 18.803], [2.407, 2.109, 17.161], [0.106, 5.068, 19.429], [0.192, 10.006, 21.521], [5.446, 0.916, 21.035], [5.618, 6.256, 18.946], [1.941, 6.17, 21.037], [2.286, 0.839, 14.076], [3.694, 4.755, 21.517], [3.465, 3.966, 15.502], [3.696, 6.121, 22.991], [0.32, -0.297, 19.381], [8.944, 8.891, 21.229], [3.695, 3.314, 23.044], [3.717, 2.439, 19.206], [5.445, 8.888, 21.228], [3.732, 3.756, 17.54], [10.036, 5.448, 14.923], [7.274, 7.498, 19.214], [0.194, 0.874, 22.996], [8.104, 0.234, 17.115], [9.023, 6.445, 18.956], [1.944, 2.168, 22.621], [6.155, 6.507, 14.32], [7.193, 8.565, 23.046], [0.191, 8.566, 23.046], [0.291, 7.504, 19.081], [4.245, 8.58, 15.442], [1.768, 6.116, 18.932], [1.943, 7.419, 22.622], [3.695, 8.563, 23.045], [0.195, 3.316, 23.048], [9.084, 8.197, 17.604], [7.195, 0.874, 22.995], [8.505, 5.608, 17.182], [3.694, 0.872, 22.99], [1.944, 3.641, 21.232], [8.944, 0.919, 21.039], [5.445, 7.417, 22.618], [8.943, 7.418, 22.619], [9.04, 7.034, 15.808], [0.447, 2.95, 15.046], [4.487, 5.607, 15.039], [0.351, 8.09, 15.724], [4.471, 4.968, 12.934], [2.199, 8.338, 14.922], [0.097, 0.546, 17.135], [8.908, 9.162, 12.227], [7.168, 3.929, 17.501], [7.326, 8.237, 15.802], [9.038, 3.769, 14.514], [9.949, 3.886, 12.259], [4.377, 0.763, 12.321], [6.523, 5.559, 12.622], [7.398, 2.306, 18.835], [3.618, -0.194, 19.223], [1.486, 4.788, 15.338], [7.145, 4.963, 19.354], [2.179, 9.873, 16.419], [6.758, 1.207, 15.998]]}, "run_times": ["melt and quench of 2 cells with the learned potential PET-MAD, 64 runs (164 atoms): 3,988 to 5,623 s each on 4 vCPUs (AMD EPYC).", "r²SCAN relaxation, 127 runs (164 atoms): 100 to 1,087 s each on 16 vCPUs (AMD EPYC, Intel Xeon).", "HSE06 single point, 4 runs (164 atoms): 388 to 533 s each on 16 vCPUs (AMD EPYC)."]}